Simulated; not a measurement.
{"formula": "CrPt2Sn4", "space_group": "R-3m", "property": "electric field gradients and quadrupole couplings", "method": {"name": "r²SCAN", "program": "dft", "known_error": "These runs use the DFT code's usual PAW data, as the ground state did."}, "notes": ["The gradients are for atoms at rest. Vzz is the tensor's principal value of largest size. A coupling is the size of eQVzz/h, for the isotope's tabulated quadrupole moment Q (Stone, IAEA, INDC(NDS)-0833, 2021). A site's number counts its element's sites in the structure's order.", "Spin–orbit coupling is left out, which can move the gradients at and beside Pt and Sn. In our tests it moved some heavy elements' by next to nothing, and Bi's in Bi₂Se₃ by over half.", "We haven't compared a gradient at Pt with measurement, so the known error doesn't cover it.", "The gradients are those of the magnetic state, whose order, uneven filling of the orbitals or slight distortion can give a site a gradient or an asymmetry that the structure's symmetry forbids. Where it makes a site's atoms differ, the largest is given. An NQR line leaves out the hyperfine field of that order, which would split it.", "The remaining notes are on the crystal's structure and ground state.", "r²SCAN puts the magnetic metals Cr, Fe and Co too low in energy beside many of their compounds, so one that has been made can seem unstable, most of all where that element is among its competing phases.", "r²SCAN can give a metal moments that are too large, or that the real one lacks, and can choose the wrong order."], "caution": "Some of these results are doubtful; see the notes after them.", "values": {"sites": {"Cr": {"Vzz_1e21_V_per_m2": -6.08, "asymmetry": 0.0, "isotope": "53Cr", "quadrupole_coupling_size_MHz": 22.0, "highest_NQR_line_MHz": 11.0}, "Pt": {"Vzz_1e21_V_per_m2": -3.84, "asymmetry": 0.0, "Vzz_axis": "along c (along its bonds to Cr and Sn)"}, "Sn1": {"Vzz_1e21_V_per_m2": 6.88, "asymmetry": 0.0}, "Sn2": {"Vzz_1e21_V_per_m2": 7.88, "asymmetry": 0.0}}}, "structure": {"cell": {"a": 4.348, "c": 27.771}, "sites": [["Cr", "3a", 0, 0, 0], ["Pt", "6c", 0, 0, 0.0974], ["Sn", "6c", 0, 0, 0.2008], ["Sn", "6c", 0, 0, 0.3848]], "relaxed_in": "r²SCAN", "starting_structure": "a calculated one from the Alexandria database"}, "ground_state": {"method": "r²SCAN", "program": "dft", "energy_above_hull_meV_per_atom": 20, "magnetic_order": "ferromagnetic"}, "notes_on_the_results": {"notes": ["By Löwdin's projections in the DFT code, Pt's d orbitals hold 9.03 electrons, and dxy + dx²−y² − (dxz + dyz)/2 − dz² is +0.01, with z along the axis of Vzz. These counts move charge from anions to cations, so they compare only between sites with like neighbours, and to about 0.03 electron. A positive imbalance makes Vzz more positive, but uneven p orbitals, which aren't counted, often outweigh it.", "The gradient at Pt is what is left of large parts that cancel.", "At Cr, Sn1 and Sn2, a coarser mesh of k-points may change the gradient by up to a quarter, or by 0.04 × 10²¹ V/m² where it is small."]}, "run_times": {"this_property": ["r²SCAN single point with electric field gradients (7 atoms, 2,700 k-points, spin-polarised): 35 s on 16 vCPUs (Intel Xeon).", "r²SCAN single point with electric field gradients on a coarser k-mesh as a check (7 atoms, 1,350 k-points, spin-polarised): 2.5 min on 4 vCPUs (Intel Xeon).", "r²SCAN single point (7 atoms, 784 k-points, spin-polarised): 21 s on 16 vCPUs (AMD EPYC).", "Together these used 25 vCPU-minutes."]}}